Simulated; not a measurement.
{"series": "Capture at the (+3/+2) level of Cu_i in α-Al₂O₃, alone and with a neighbouring defect", "what_changes": "the neighbour", "about": "These values are gathered from the members' own records, and the series may have further members that aren't given here. A pair of members is compared in the methods that have both. The methods disagree on it if two put it in opposite orders, each by more than any stated margin, and it's otherwise too close to tell if one is within that margin. Signs are counted likewise. A percentage is null where the mean size is within the margin. Agreement between methods doesn't show that they're right.", "quantities": [{"quantity": "the level above the valence band, in eV", "methods_and_checks": ["DFT, in supercells of 120 to 224 sites, with the screened hybrid HSE06, r²SCAN with 1/ε∞ of exact exchange (DD-r²SCAN), the middle-range hybrid HISS and plain r²SCAN. Each has its own band edges and its own curves, along the line between the two charges' minima. A small v is a vacancy. HSE06's levels passed their lab check, missing 55 measured ones, mostly in Si, Ge and GaN, by 0.13 eV on average (10% of the gap), while HISS's and r²SCAN's failed it. HSE06's differences within a host missed by 0.14 eV, nearly their own mean size, its only three in oxides were about 0.4 eV too shallow, and no gate oxide or silicon nitride was checked."], "members": [{"member": "Cu_i", "HSE06": 0.79, "DD-r²SCAN": 1.69, "HISS": 1.11, "r²SCAN": 0.48}, {"member": "N_O–Cu_i", "note": "Its own record has further notes.", "HSE06": 0.65, "DD-r²SCAN": 1.71, "HISS": 1.18, "r²SCAN": 0.03}, {"member": "Ca_Al–Cu_i", "note": "Its own record has further notes. It's outside the gap in r²SCAN.", "HSE06": 0.26, "DD-r²SCAN": 1.2, "HISS": 0.66, "r²SCAN": -0.35}, {"member": "Ga_Al–Cu_i", "note": "Its own record has further notes.", "HSE06": 0.85, "DD-r²SCAN": 1.74, "HISS": 1.17, "r²SCAN": 0.52}], "agreement": {"margin": 0.03, "all methods": {"on_each_member's_sign": {"agree": 2, "disagree": 1, "too_close_to_tell": 1}, "on_each_pair's_order": {"agree": 4, "disagree": 1, "too_close_to_tell": 1}}, "DD-r²SCAN against HSE06": {"on_each_member's_sign": {"agree": 4, "disagree": 0}, "on_each_pair's_order": {"agree": 4, "disagree": 0, "too_close_to_tell": 2}, "mean_difference": 0.948, "mean_absolute_difference_as_percent_of_the_mean_size": 148.6, "mean_absolute_difference_in_changes_between_members_as_percent_of_their_mean_size": 28.8}, "HISS against HSE06": {"on_each_member's_sign": {"agree": 4, "disagree": 0}, "on_each_pair's_order": {"agree": 4, "disagree": 1, "too_close_to_tell": 1}, "mean_difference": 0.392, "mean_absolute_difference_as_percent_of_the_mean_size": 61.6, "mean_absolute_difference_in_changes_between_members_as_percent_of_their_mean_size": 37.2}, "r²SCAN against HSE06": {"on_each_member's_sign": {"agree": 2, "disagree": 1, "too_close_to_tell": 1}, "on_each_pair's_order": {"agree": 6, "disagree": 0}, "mean_difference": -0.468, "mean_absolute_difference_as_percent_of_the_mean_size": 73.3, "mean_absolute_difference_in_changes_between_members_as_percent_of_their_mean_size": 63.4}}}, {"quantity": "the mean of the two charges' relaxation energies, in eV", "methods_and_checks": ["DFT, in supercells of 120 to 224 sites, with the screened hybrid HSE06, r²SCAN with 1/ε∞ of exact exchange (DD-r²SCAN), the middle-range hybrid HISS and plain r²SCAN. Each has its own band edges and its own curves, along the line between the two charges' minima. A small v is a vacancy. These missed their lab check: 20 in HSE06, mostly in GaN, were too large by 0.17 eV on average (53% of their mean), as an offset and not a factor, though changes within a host were good to 28%."], "members": [{"member": "Cu_i", "HSE06": 1.24, "DD-r²SCAN": 1.36, "HISS": 1.34, "r²SCAN": 1.12}, {"member": "N_O–Cu_i", "note": "Its own record has further notes. r²SCAN's rests on an extended curve.", "HSE06": 1.23, "DD-r²SCAN": 1.3, "HISS": 1.32, "r²SCAN": 1.14}, {"member": "Ca_Al–Cu_i", "note": "Its own record has further notes. HSE06's and r²SCAN's rest on an extended curve. In HSE06, DD-r²SCAN, HISS and r²SCAN Ca_Al–Cu_i(+2) changes its electronic state on the way to the conduction band, probably as its remaining hole hops to the carrier's atom.", "HSE06": 1.49, "DD-r²SCAN": 1.71, "HISS": 1.71, "r²SCAN": 1.03}, {"member": "Ga_Al–Cu_i", "note": "Its own record has further notes.", "HSE06": 1.23, "DD-r²SCAN": 1.36, "HISS": 1.33, "r²SCAN": 1.12}], "agreement": {"margin": 0.03, "all methods": {"on_each_member's_sign": {"agree": 4, "disagree": 0}, "on_each_pair's_order": {"agree": 0, "disagree": 3, "too_close_to_tell": 3}}, "DD-r²SCAN against HSE06": {"on_each_member's_sign": {"agree": 4, "disagree": 0}, "on_each_pair's_order": {"agree": 3, "disagree": 0, "too_close_to_tell": 3}, "mean_difference": 0.135, "mean_absolute_difference_as_percent_of_the_mean_size": 10.4, "mean_absolute_difference_in_changes_between_members_as_percent_of_their_mean_size": 58.2}, "HISS against HSE06": {"on_each_member's_sign": {"agree": 4, "disagree": 0}, "on_each_pair's_order": {"agree": 3, "disagree": 0, "too_close_to_tell": 3}, "mean_difference": 0.128, "mean_absolute_difference_as_percent_of_the_mean_size": 9.8, "mean_absolute_difference_in_changes_between_members_as_percent_of_their_mean_size": 49.4}, "r²SCAN against HSE06": {"on_each_member's_sign": {"agree": 4, "disagree": 0}, "on_each_pair's_order": {"agree": 0, "disagree": 3, "too_close_to_tell": 3}, "mean_difference": -0.195, "mean_absolute_difference_as_percent_of_the_mean_size": 15.0, "mean_absolute_difference_in_changes_between_members_as_percent_of_their_mean_size": 141.8}}}, {"quantity": "the classical barrier to capturing a hole, in eV, where the level is in the gap and the curves give one under 2.5", "methods_and_checks": ["DFT, in supercells of 120 to 224 sites, with the screened hybrid HSE06, r²SCAN with 1/ε∞ of exact exchange (DD-r²SCAN), the middle-range hybrid HISS and plain r²SCAN. Each has its own band edges and its own curves, along the line between the two charges' minima. A small v is a vacancy. These missed their lab check: half of 16 in HSE06 were 0.12 to 2.3 eV where the measured activation energy is under 0.09, so a high one doesn't show that the real capture is slow."], "members": [{"member": "Cu_i", "HSE06": 0.04, "DD-r²SCAN": 0.03, "HISS": 0.01, "r²SCAN": 0.09}, {"member": "N_O–Cu_i", "note": "Its own record has further notes.", "HSE06": 0.07, "DD-r²SCAN": 0.04, "HISS": 0.0}, {"member": "Ca_Al–Cu_i", "note": "Its own record has further notes.", "DD-r²SCAN": 0.02}, {"member": "Ga_Al–Cu_i", "note": "Its own record has further notes.", "HSE06": 0.03, "DD-r²SCAN": 0.04, "HISS": 0.0, "r²SCAN": 0.07}]}]}